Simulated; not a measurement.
{"film": "amorphous In–Si–Zn oxide (In:Si:Zn = 3:1:2)", "defect": "a proton", "series": "Protons in whole cells of amorphous oxides, from film to film", "method": "Plane-wave PAW DFT in our DFT code, at the one k-point (¼, ¼, ¼) and at the film's own fixed lattice. r²SCAN found the structures, with the middle of a smooth cutoff at 330 eV in the searches and then at 540 eV. HSE06, DD-PBE0 and HISS are single points at those structures, at 510 eV. DD-PBE0 has 1/ε∞ = 0.282 of exact exchange, by the film's calculated ε∞, and HISS is a double range-separated hybrid. An even number of electrons was relaxed without spin, and then tested for a lower magnetic state in r²SCAN, but not in the hybrids. \"HSE06, relaxed\" has each structure converged again in HSE06. The search alone was at the k-point (½, ½, ½). A site is named by the metals about its O in the perfect film. The proton was relaxed from three starts on every O, and from more on the lower ones, with no anneal of the film. The hydride was relaxed in holes throughout the cell, and again about the lowest. A minimum or a hop wasn't kept if its atoms that move over 0.5 Å are 20 or more, and form a chain across the cell, and so join their own images. A glass can relax for good when it's disturbed. So at low or limiting minima the defect was undone and the film relaxed, and any gain of over 0.05 eV was added back there, and at each minimum that is nearer to that film than to the first. That test can miss a gain, so a low site may still owe some of its depth to one. It can also find a gain that a form hadn't taken, which puts that form too high. At −1, H was also searched throughout the cell as a hydroxyl beside two electrons that metals trap, mostly by drawing two metals together as the O between them made way, or by making room for a lone pair on any Sn, Sb or Ge. That search was at (¼, ¼, ¼), and passed over any form whose undoing left the glass itself lower. Each such form has its own correction for images. It had no hops, so how fast it arises is unknown. The table's energies are r²SCAN single points at 540 eV on the search's structures. An O's lowest minimum may also be one that the search for hops came upon, and the low sites were searched hardest. The cell's lowest were relaxed again at 540 eV. A formation energy has the Fermi level at the same method's conduction edge, with the atoms at rest, counts O from ½O₂ and H from ½H₂, and has Kumagai and Oba's correction for a charge's images, as the mean over the cell's converged structures at that charge. The level is the Fermi level at which the lowest forms that were found at the two charges tie, wherever they lie in the cell. It's counted from that edge, so one in the gap is negative. Lengths, charges and harmonic wavenumbers are r²SCAN's. A metal counts as bonded to O and to H within 2.65 and 2.45 Å for In, 2.15 and 1.95 Å for Si and 2.5 and 2.25 Å for Zn. A bond to O is broken or made if it passes that by 0.15 Å on both sides.", "film's_making": "The film is modelled by 6 cubic and periodic cells of 145 atoms, with no surface and no hydrogen of their own. They're fully oxidised (In at +3, Si at +4, Zn at +2), so no cation dopes them, and they have no carriers. A learned potential cooled each from a melt, at 30 K/ps from 1,900 to 700 K, at no pressure. Its cations began mixed at random, and cells so small can't show whether they would separate. r²SCAN relaxed the cells to zero pressure, though a cube keeps a shear stress, mostly of 1 to 2 GPa, and aged them: it put a vacancy (neutral, and +2) or a proton at each O, or a hydride beside each metal atom, relaxed, undid that and relaxed again, and kept forms that were over 0.04 eV lower with no O–O or metal–metal bond. A wider search can still find lower ones. A sputtered or ALD film isn't made so, and its structure may differ.", "known_errors": "The following tests are of the same methods in amorphous In–Ga–Zn oxides, and not in this film. In six cells of different compositions, r²SCAN's search for the proton went on with more starts at every O and about 70% more hops, which lowered the lowest site in one, by 0.06 eV. An anneal by a learned potential, of 32 ps at up to 900 K, then led to a deeper site in two, by 0.12 and 0.18 eV (9 and 15% of the long-range barrier), or in all six, by up to 0.5, if changes that span the cell count. None of those cells was of lowered density. Some of a site's depth in a hybrid may be a gain of the film's that r²SCAN lacks. The remaining tests were of defects at single sites in such films. Forms in five compositions were relaxed again in cells eight times as large, in r²SCAN at the lower cutoff and with no new search. Some bare vacancies then gave their electrons to the band, and fell by 0.4 to 1.5 eV (30% of r²SCAN's gap or more), so the small cell can hold forms that a film wouldn't. They were all three neutral ones whose filled level lay within 0.3 eV of the conduction edge, three of 13 from there to 0.7, and seven of nine at +1 within 0.6, but none of 13 deeper forms. With electrons kept at the defect, 39 levels moved by 0.05 eV (root mean square; 4% of that gap), and 81 formation energies by 0.06, but 20 others, in which more than five atoms move over 0.5 Å, by 0.18 (15%). At the same structures, 16 r²SCAN levels differed in VASP by 0.04 eV, and 40 formation energies by 0.07 (root mean squares; 3 and 5% of the gap). From each method's conduction edge, 29 levels lay on average 0.57 eV higher in r²SCAN than in the RPA with G₀W₀'s edge, and 0.40 higher in HSE06 (19 and 14% of G₀W₀'s gap). DD-PBE0's and HISS's differed from the RPA's by 2 and 5% of it (root mean squares), though their gaps are 17% wider. Those tests were made before the hydroxyl was searched at −1. With about twice the starts its energy stayed within 0.05 eV at 17 of 24 sites, fell at six, by up to 0.3 eV (about 25% of r²SCAN's gap), and rose at one, by 0.4. A site then also starts from the whole cell's other minima, which lowered about one in eight, by a median of 0.3 eV and up to 1.2. Others may be missed by as much. In cells eight times as large, 20 forms with two electrons trapped beside one H were relaxed again too. Five of the nine whose filled level lay over r²SCAN's conduction edge or within 0.3 eV of it gave them to the band, but none of 11 deeper ones. With their electrons kept, their levels moved by 0.05 eV (root mean square; 3% of r²SCAN's gap). With the hydroxyl, 13 r²SCAN levels differed in VASP by 0.02 eV (2% of the gap), and 11 lay on average 0.57 eV over the RPA's, HSE06's 0.36 over, DD-PBE0's 0.04 under and HISS's 0.06 over (19, 12, 1 and 2% of G₀W₀'s gap). The correction for images puts its whole charge at the H, which by a model of two point charges lowers its level by about 0.02 eV. ", "lab_check": "Nothing that this method gives for defects in this film has been checked against measurements. Against six measured amorphous oxides with Sn or Mg, HSE06's gaps were on average 31% too narrow, and HISS's and DD-PBE0's 12 and 15% off (root mean squares). What follows is of the same method in oxides of In, Ga and Zn alone. We found no measured thermodynamic level or formation energy of this defect in an amorphous film, so those and their trends with composition are unchecked. r²SCAN and HSE06 make H a shallow donor in crystalline ZnO, In₂O₃ and β-Ga₂O₃, as H or muonium is observed to be, while DD-PBE0 and HISS put its (+1/−1) level 0.3 eV under β-Ga₂O₃'s conduction edge. In dense amorphous InGaZnO₄ each method makes the lowest H⁺ stabler than the lowest H⁻ up to the conduction edge, in all eight cells, and in HSE06 no neutral atom was stable at any of 58 sites, as measured carriers and muons imply. A hydroxyl beside two trapped electrons, which was searched after that check, is stabler than the cell's lowest H⁺ at the edge in one of them in DD-PBE0 and HISS, and in none in r²SCAN or HSE06. With no bar set, H⁻'s filled level there (at the 50 or so sites where it stood out from the valence band) was on average 27% shallower in HSE06 than a measured state that grows with H but may be OH's, and 3 to 6% deeper in HISS and DD-PBE0. Five of hydrogen's harmonic wavenumbers in crystalline ZnO and In₂O₃ were 5.3% from measured ones in r²SCAN (root mean square, with the stretches' anharmonicity taken out), which just misses our bar of 5%. HSE06's gap of amorphous InGaZnO₄ is 21% under measured ones, and DD-PBE0's and HISS's are 8 to 9% over.", "cell": {"name": "cell 5", "atoms": "In30 Si10 Zn20 O85", "side_Å": 12.23, "film's_density_g/cm³": 5.81, "defects_per_cm³": "5e+20"}, "table_in_r²SCAN": {"columns": "the O and its metals; and at its lowest minimum, H's distances to that O and to the next in Å, the furthest move of an atom of the film in Å, and the energy. Energies are in eV, over the table's lowest.", "rows": ["61 In4 1.024 1.53 1.0 1.10", "62 In2Si 0.975 2.50 0.2 1.65", "63 InSiZn 0.975 2.28 0.4 1.54", "64 In3Zn2 0.965 2.42 1.4 0.90", "65 InZn2 0.973 2.29 0.3 0.71", "66 In2Zn 0.975 1.98 0.3 0.77", "67 In2Zn2 1.002 1.65 0.7 0.93", "68 In2SiZn 1.033 1.55 0.4 1.76", "69 In4 0.981 2.08 0.6 1.07", "70 In3 0.995 1.61 0.2 0.66", "71 In2Zn2 1.014 1.54 1.9 0.82", "72 In4 0.994 1.73 0.6 1.44", "73 InSiZn 0.977 2.14 0.4 1.39", "74 In3Zn 1.036 1.47 1.0 0.76", "75 InSiZn 1.015 1.63 0.4 1.82", "76 In2Si 0.989 1.82 1.3 1.14", "77 InSi2 1.031 1.49 0.8 0.99", "78 In3 0.999 1.75 0.5 0.57", "80 InSi 1.038 1.46 1.3 0.82", "82 In2Zn 1.008 1.57 0.7 0.44", "83 InSiZn2 0.976 2.27 1.2 1.07", "84 In3 1.001 1.81 1.0 0.94", "85 InSiZn 1.047 1.47 0.4 1.34", "86 In4 0.979 1.85 1.2 1.12", "87 In2Zn2 0.966 2.55 0.6 0.51", "88 In3Zn 0.997 1.71 0.8 1.36", "89 In2Zn2 0.985 1.73 0.9 0.00", "90 Si2 1.004 1.54 0.9 1.43", "91 In3Zn 0.991 1.84 0.5 0.98", "92 InSiZn 1.013 1.67 0.7 1.17", "93 In2Zn 0.983 1.69 0.3 0.64", "95 In2Zn2 0.967 2.36 0.7 1.60", "96 In3 1.004 1.63 1.1 0.68", "97 In2Zn2 0.992 1.62 0.7 0.47", "98 In2Si 0.979 2.33 0.3 1.87", "99 InSiZn 0.990 1.73 0.9 0.87", "100 In3Zn 0.991 1.73 0.6 1.35", "101 In3Zn 0.981 2.16 0.8 1.50", "102 In2Zn2 0.977 2.10 0.7 0.50", "103 In2Zn2 0.981 2.01 2.1 0.95", "104 In3Zn 1.002 1.75 0.7 0.36", "105 SiZn2 0.994 1.65 0.8 1.56", "106 InSiZn 0.990 1.83 0.4 1.69", "107 SiZn2 1.038 1.55 0.5 0.80", "108 In3Zn 1.013 1.54 0.9 1.53", "109 InZn2 0.968 2.00 0.3 0.39", "110 In3Zn 0.976 2.13 0.8 1.16", "111 InSiZn 1.084 1.42 0.6 1.02", "112 In2Si 0.972 2.50 0.3 1.75", "113 In3Zn 0.974 2.05 1.0 0.88", "114 In2Si 0.982 2.29 1.1 2.01", "115 In2Zn2 0.985 1.84 1.1 0.11", "116 In3Zn 0.970 2.52 2.1 0.76", "117 InSi2 0.972 2.52 0.3 2.69", "118 In3Si 0.993 2.03 1.4 2.23", "119 In2SiZn 1.017 1.55 1.4 1.03", "120 InSiZn 1.039 1.53 0.7 1.34", "121 In3 1.009 1.80 1.0 1.24", "122 In2SiZn 1.007 1.62 0.4 1.25", "123 Si2 0.980 2.33 0.2 1.96", "124 In3Zn 0.989 1.96 0.5 1.33", "125 InZn2 0.996 1.80 0.6 0.28", "126 In3Zn 0.984 1.92 0.5 0.93", "128 SiZn2 0.995 1.73 0.3 1.85", "129 In2Zn2 1.018 1.53 1.6 0.50", "130 In3Zn 0.988 1.75 1.1 1.25", "131 In3Zn 0.972 2.46 0.5 1.76", "132 In2Zn 0.975 2.11 0.7 0.41", "133 InSiZn 1.007 1.83 0.6 1.48", "134 In2Zn 0.976 2.33 1.1 0.43", "135 In3 1.001 1.67 0.6 0.77", "136 In2Zn 1.024 1.48 0.9 0.67", "137 SiZn2 1.026 1.59 0.7 0.75", "138 In3Zn 0.996 1.78 0.9 0.64", "139 In2Si 0.990 1.87 0.8 2.14", "140 InZn3 0.979 2.08 0.4 0.95", "141 InZn3 1.007 1.64 1.1 0.95", "142 InZn3 0.972 2.17 1.1 0.88", "143 InSiZn 0.977 2.11 0.3 1.43", "144 In4 0.980 1.87 1.3 0.98"], "mean_eV": 1.1, "standard_deviation_eV": 0.52, "mean_by_metals_eV": {"InZn2": "0.46 at 3 sites", "In2Zn": "0.56 at 6 sites", "In2Zn2": "0.64 at 10 sites", "In3": "0.81 at 6 sites", "InZn3": "0.93 at 3 sites", "In3Zn": "1.10 at 15 sites", "In4": "1.14 at 5 sites", "SiZn2": "1.24 at 4 sites", "In2SiZn": "1.35 at 3 sites", "InSiZn": "1.37 at 11 sites", "In2Si": "1.76 at 6 sites"}}, "O_on_which_no_minimum_was_kept": {"In2SiZn": 3, "InSiZn": 1, "InSiZn2": 1}, "cell's_gap_eV": {"r²SCAN": 1.31, "HSE06": 2.4, "DD-PBE0": 3.4, "HISS": 3.3, "HSE06, relaxed": 2.47}, "lowest_at_charge_+1": [{"site": "O 89 (In2Zn2)", "its_metals_in_the_perfect_film_(and_how_many_O_each_has)": "Zn at 2.01 Å (4 O), Zn at 2.05 Å (4 O), In at 2.16 Å (6 O), In at 2.22 Å (6 O)", "hydrogen_is": "a hydroxyl", "hydrogen": [{"nearest_O_Å": 0.985, "next_O_Å": 1.73, "between_those_O_Å": 2.7, "nearest_O's_metals": "Zn at 2.01 Å (4 O), In at 2.20 Å (6 O)", "Bader_charge_e": 0.59}], "H's_wavenumbers_cm⁻¹": [3295, 997, 976], "film's_change": {"furthest_move": "Zn by 0.93 Å", "move_over_0.5_Å": "3 Zn, 6 O and 1 In", "bonds_broken": "4 In–O and 2 Zn–O", "bonds_made": "4 In–O and 3 Zn–O"}, "atoms_within_3.5_Å_xyz": "H 0.00 0.00 0.00; O -0.42 0.16 0.88; O 0.75 -0.63 -1.43; Zn 0.84 -0.95 2.00; Zn 1.06 1.11 -2.07; In -1.18 -0.97 -2.10; O -2.64 0.11 -0.62; In 0.11 2.10 1.77; O 2.03 1.81 1.16; O 2.41 -1.43 0.94; Zn 2.07 -2.00 -1.03; O -0.87 1.24 -2.72; O -1.65 -2.57 -0.77; In -2.22 -2.01 1.18; O -0.19 -2.64 1.97; O -0.59 3.28 -0.21; O 0.45 0.37 3.40; In -2.30 2.15 -1.44", "formation_energy_eV": {"r²SCAN": -1.34, "HSE06": -1.15, "DD-PBE0": -0.72, "HISS": -0.71, "HSE06, relaxed": -1.09}}, {"site": "O 89 (In2Zn2)", "its_metals_in_the_perfect_film_(and_how_many_O_each_has)": "Zn at 2.01 Å (4 O), Zn at 2.05 Å (4 O), In at 2.16 Å (6 O), In at 2.22 Å (6 O)", "hydrogen_is": "a hydroxyl", "hydrogen": [{"nearest_O_Å": 0.986, "next_O_Å": 1.72, "between_those_O_Å": 2.69, "nearest_O's_metals": "Zn at 2.05 Å (4 O), In at 2.21 Å (6 O), In at 2.65 Å (7 O)", "Bader_charge_e": 0.6}], "H's_wavenumbers_cm⁻¹": [3275, 996, 974], "film's_change": {"furthest_move": "Zn by 0.93 Å", "move_over_0.5_Å": "2 Zn, 5 O and 1 In", "bonds_broken": "2 In–O and 2 Zn–O", "bonds_made": "4 In–O and 2 Zn–O"}, "atoms_within_3.5_Å_xyz": "H 0.00 0.00 0.00; O -0.42 0.17 0.88; O 0.80 -0.65 -1.38; Zn 0.89 -0.98 1.96; In -1.09 -1.03 -2.09; Zn 1.11 1.07 -2.07; O -2.63 0.09 -0.76; In 0.22 2.08 1.79; O 2.16 1.71 1.23; O 2.50 -1.49 0.97; O -0.79 1.19 -2.73; Zn 2.15 -2.01 -1.00; O -1.63 -2.60 -0.72; O -0.46 3.22 -0.16; In -2.16 -2.18 1.29; In -2.94 0.78 1.39; O -0.09 -2.70 1.99; In -2.21 2.13 -1.45; O 0.56 0.29 3.40", "formation_energy_eV": {"r²SCAN": -1.32, "HSE06": -1.1, "DD-PBE0": -0.67, "HISS": -0.67, "HSE06, relaxed": -1.04}}, {"site": "O 89 (In2Zn2)", "its_metals_in_the_perfect_film_(and_how_many_O_each_has)": "Zn at 2.01 Å (4 O), Zn at 2.05 Å (4 O), In at 2.16 Å (6 O), In at 2.22 Å (6 O)", "hydrogen_is": "a hydroxyl", "hydrogen": [{"nearest_O_Å": 0.993, "next_O_Å": 1.66, "between_those_O_Å": 2.64, "nearest_O's_metals": "Zn at 2.07 Å (4 O), Zn at 2.09 Å (4 O), In at 2.21 Å (6 O)", "Bader_charge_e": 0.6}], "H's_wavenumbers_cm⁻¹": [3103, 1126, 1042], "film's_change": {"furthest_move": "In by 0.98 Å", "move_over_0.5_Å": "2 In and 3 O", "bonds_broken": "4 In–O", "bonds_made": "2 In–O and 2 Zn–O"}, "atoms_within_3.5_Å_xyz": "H 0.00 0.00 0.00; O 0.92 0.25 0.28; O -1.60 -0.24 -0.35; Zn 1.92 0.71 -1.49; Zn 1.74 -1.11 1.60; In -1.38 1.86 -1.44; O 0.13 0.97 -2.56; In -1.38 -2.21 0.90; In -2.29 0.68 1.45; In 1.13 1.98 1.64; In 0.03 -1.36 -2.54; O 1.96 -1.12 -2.01; O -0.60 -2.82 -0.99; O -1.47 -0.95 2.58; O 0.43 3.13 -0.24; O -0.81 1.88 2.51; O 0.71 -2.77 1.80; O 1.43 0.16 3.07", "formation_energy_eV": {"r²SCAN": -1.26, "HSE06": -1.13, "DD-PBE0": -0.71, "HISS": -0.74, "HSE06, relaxed": -1.07}}, {"site": "O 89 (In2Zn2)", "its_metals_in_the_perfect_film_(and_how_many_O_each_has)": "Zn at 2.01 Å (4 O), Zn at 2.05 Å (4 O), In at 2.16 Å (6 O), In at 2.22 Å (6 O)", "hydrogen_is": "a hydroxyl", "hydrogen": [{"nearest_O_Å": 0.992, "next_O_Å": 1.68, "between_those_O_Å": 2.65, "nearest_O's_metals": "Zn at 2.10 Å (4 O), In at 2.21 Å (6 O), In at 2.35 Å (6 O)", "Bader_charge_e": 0.61}], "H's_wavenumbers_cm⁻¹": [3155, 1013, 994], "film's_change": {"furthest_move": "Zn by 0.96 Å", "move_over_0.5_Å": "2 Zn and 1 O", "bonds_broken": "3 Zn–O", "bonds_made": "3 Zn–O"}, "atoms_within_3.5_Å_xyz": "H 0.00 0.00 0.00; O -0.36 0.25 0.89; O 0.80 -0.70 -1.30; Zn 0.87 -1.03 2.00; Zn 1.10 1.06 -1.96; In -1.00 -1.18 -2.19; O -2.60 -0.02 -0.82; In 0.36 2.13 1.83; In -2.65 0.73 1.18; O -0.75 1.25 -2.62; Zn 2.12 -2.06 -0.87; O 2.53 -1.54 1.10; O 2.32 1.68 1.45; O -1.60 -2.71 -0.67; O -0.07 3.41 0.14; O -0.12 -2.72 2.08; In -2.35 2.01 -1.58; In -2.23 -2.34 1.30", "formation_energy_eV": {"r²SCAN": -1.25, "HSE06": -1.13, "DD-PBE0": -0.74, "HISS": -0.89, "HSE06, relaxed": -1.08}}, {"site": "O 115 (In2Zn2)", "its_metals_in_the_perfect_film_(and_how_many_O_each_has)": "Zn at 1.99 Å (5 O), Zn at 1.99 Å (5 O), In at 2.29 Å (6 O), In at 2.41 Å (6 O)", "hydrogen_is": "a hydroxyl", "hydrogen": [{"nearest_O_Å": 0.985, "next_O_Å": 1.84, "between_those_O_Å": 2.82, "nearest_O's_metals": "Zn at 2.04 Å (5 O), Zn at 2.22 Å (5 O), In at 2.30 Å (6 O)", "Bader_charge_e": 0.6}], "H's_wavenumbers_cm⁻¹": [3343, 1078, 894], "film's_change": {"furthest_move": "O by 1.13 Å", "move_over_0.5_Å": "4 O, 3 In and 2 Zn", "bonds_broken": "6 In–O", "bonds_made": "4 In–O and 1 Zn–O"}, "atoms_within_3.5_Å_xyz": "H 0.00 0.00 0.00; O -0.37 0.38 -0.83; O 0.73 -0.43 1.63; Zn 1.03 -0.78 -2.11; Zn -2.19 1.22 -0.44; In -1.16 -0.18 2.44; In 0.78 2.35 -1.14; O 2.29 0.89 -1.49; O -2.07 1.44 1.49; O 1.14 2.70 0.90; O 2.85 -1.19 0.13; O -0.36 -2.12 -2.27; In 1.86 1.16 2.35; O -1.75 -2.15 1.71; In -2.25 -1.60 -1.81; O -3.29 -0.69 -0.28; Zn -0.56 2.78 1.86; Si 3.39 0.19 -0.52; In 2.02 -2.06 1.90", "formation_energy_eV": {"r²SCAN": -1.23, "HSE06": -1.14, "DD-PBE0": -0.75, "HISS": -0.89, "HSE06, relaxed": -1.08}}], "lowest_H⁻_at_charge_−1,_from_156_starts": [{"hydrogen_is": "H on metal", "hydrogen": [{"nearest_O_Å": 2.439, "its_metals": "In at 1.84 Å (4 O), Zn at 1.86 Å (5 O)", "Bader_charge_e": -0.48}], "H's_wavenumbers_cm⁻¹": [1551, 764, 616], "film's_change": {"furthest_move": "In by 0.49 Å", "bonds_broken": "1 In–O"}, "atoms_within_3.5_Å_xyz": "H 0.00 0.00 0.00; In 0.48 0.53 1.70; Zn 0.34 -1.49 -1.07; O -1.85 -0.84 -1.34; In -2.61 -0.05 0.44; O 0.83 -0.14 -2.60; O 2.44 -0.03 1.33; O -1.67 0.75 2.17; O 0.21 -2.83 0.48; In 3.00 0.09 -0.76; O 2.35 -1.87 -0.88; O 0.42 -1.34 2.81; O 0.46 2.69 1.58; O 2.24 2.04 -0.92; O -2.41 2.06 0.01; In -1.25 0.33 -3.02; Zn -0.96 -2.49 1.98", "formation_energy_eV": {"r²SCAN": 0.53, "HSE06": 0.37, "DD-PBE0": -0.07, "HISS": -0.03, "HSE06, relaxed": 0.33}}, {"hydrogen_is": "H on metal", "hydrogen": [{"nearest_O_Å": 2.585, "its_metals": "Zn at 1.76 Å (4 O), In at 2.00 Å (5 O)", "Bader_charge_e": -0.49}], "H's_wavenumbers_cm⁻¹": [1415, 675, 629], "film's_change": {"furthest_move": "O by 1.32 Å", "move_over_0.5_Å": "7 O and 3 In", "bonds_broken": "6 In–O", "bonds_made": "5 In–O and 2 Zn–O"}, "atoms_within_3.5_Å_xyz": "H 0.00 0.00 0.00; Zn 0.26 -1.65 0.54; In -0.52 1.70 -0.90; Zn 1.42 0.90 1.91; O -2.17 1.32 0.49; O 0.04 -2.30 -1.27; O 1.75 -1.15 1.73; O 0.45 2.65 0.84; O 1.29 1.78 -1.92; Zn -0.44 -1.08 -2.68; O -1.48 0.52 -2.50; In -2.61 -0.48 1.41; O -0.29 0.96 2.90; O -1.44 -2.22 1.59; O 3.05 0.93 0.67; O 2.91 -1.10 -1.38", "formation_energy_eV": {"r²SCAN": 0.97, "HSE06": 0.85, "DD-PBE0": 0.41, "HISS": 0.52, "HSE06, relaxed": 0.82}}], "level_(+1/−1)_with_H⁻_alone_at_−1,_from_the_conduction_edge_eV": {"r²SCAN": 0.93, "HSE06": 0.76, "DD-PBE0": 0.34, "HISS": 0.43, "HSE06, relaxed": 0.71}, "methods_agree_on_its_sign": true, "lowest_hydroxyls_beside_two_trapped_electrons_at_charge_−1,_from_285_starts": [{"hydrogen_is": "a hydroxyl", "hydrogen": [{"nearest_O_Å": 0.991, "next_O_Å": 1.8, "between_those_O_Å": 2.75, "nearest_O's_metals": "Zn at 2.00 Å (4 O), In at 2.22 Å (4 O), In at 2.41 Å (5 O)", "Bader_charge_e": 0.6}], "trapped_electrons": {"of_the_highest_filled_level": "In with 4 O has 28% (and gains 0.81 e), Zn with 5 O has 9% (and gains 0.13 e)", "closest_of_those_metals": "In–Zn at 2.90 Å, against 3.99 in the perfect film"}, "H's_wavenumbers_cm⁻¹": [3207, 1075, 943], "film's_change": {"furthest_move": "In by 1.04 Å", "move_over_0.5_Å": "1 In and 2 O", "bonds_broken": "3 In–O"}, "atoms_within_3.5_Å_xyz": "H 0.00 0.00 0.00; O -0.37 -0.92 0.00; O 1.18 1.35 -0.06; Zn 0.81 -1.89 1.30; O -0.74 0.62 -2.37; Zn 1.59 1.06 1.79; In -0.01 -1.35 -2.34; Zn 0.69 1.88 -1.86; In -2.58 -1.00 -0.22; O -2.53 1.23 0.18; O 2.50 -0.87 1.05; O -0.01 0.77 2.77; O 1.93 -1.42 -1.68; In 2.81 0.26 -0.95; Zn -1.89 2.00 -1.44; In -1.69 1.85 2.21", "formation_energy_eV": {"r²SCAN": -0.1, "HSE06": -0.34, "DD-PBE0": -0.74, "HISS": -0.55, "HSE06, relaxed": -0.52}, "notes": ["Here, in r²SCAN, the highest filled level lies over the conduction edge or within 0.3 eV of it, so in a larger cell the band may take its electrons.", "It was relaxed from a minimum that the search at a single site met, and then tested and converged like the others."]}, {"hydrogen_is": "a hydroxyl", "hydrogen": [{"nearest_O_Å": 0.988, "next_O_Å": 1.83, "between_those_O_Å": 2.81, "nearest_O's_metals": "Zn at 2.06 Å (5 O), Zn at 2.15 Å (5 O), In at 2.30 Å (6 O)", "Bader_charge_e": 0.61}], "trapped_electrons": {"of_the_highest_filled_level": "In with 4 O has 20% (and gains 0.80 e), In with 5 O has 8% (and gains 0.21 e), Zn with 3 O has 8% (and gains 0.19 e)", "closest_of_those_metals": "In–Zn at 2.76 Å, against 3.61 in the perfect film"}, "H's_wavenumbers_cm⁻¹": [3290, 1082, 936], "film's_change": {"furthest_move": "O by 2.80 Å", "move_over_0.5_Å": "6 O and 1 In", "bonds_broken": "5 In–O and 3 Zn–O", "bonds_made": "3 In–O and 2 Zn–O"}, "atoms_within_3.5_Å_xyz": "H 0.00 0.00 0.00; O -0.31 0.34 -0.88; O 0.65 -0.36 1.67; Zn -2.22 0.99 -0.49; Zn 0.91 -0.87 -2.18; In 0.79 2.34 -1.21; O -1.93 1.43 1.37; O 2.70 -1.13 -0.09; In -1.18 -0.09 2.71; O 2.29 0.91 -1.75; O 1.20 2.74 0.80; In 1.90 1.21 2.27; O -0.55 -2.11 -2.49; In 1.98 -1.96 1.80; Zn -0.51 2.80 1.73; O -1.72 -2.23 1.82; O -3.33 -0.83 -0.37; Si 3.38 0.18 -0.76", "formation_energy_eV": {"r²SCAN": -0.02, "HSE06": -0.31, "DD-PBE0": -0.73, "HISS": -0.66, "HSE06, relaxed": -0.37}, "notes": ["The film doesn't go back once this form is undone, but in r²SCAN stays 0.53 eV over where it began, which could hide a gain of its own."]}, {"hydrogen_is": "a hydroxyl", "hydrogen": [{"nearest_O_Å": 0.995, "next_O_Å": 1.8, "between_those_O_Å": 2.77, "nearest_O's_metals": "Zn at 2.06 Å (4 O), In at 2.20 Å (3 O), In at 2.48 Å (5 O)", "Bader_charge_e": 0.6}], "trapped_electrons": {"of_the_highest_filled_level": "In with 3 O has 32% (and gains 0.93 e), Zn with 5 O has 6% (and gains 0.08 e)", "closest_of_those_metals": "In–Zn at 2.94 Å, against 3.99 in the perfect film"}, "H's_wavenumbers_cm⁻¹": [3151, 1165, 829], "film's_change": {"furthest_move": "In by 1.72 Å", "move_over_0.5_Å": "3 In, 1 Zn and 8 O", "bonds_broken": "9 In–O and 1 Zn–O", "bonds_made": "3 In–O and 3 Zn–O"}, "atoms_within_3.5_Å_xyz": "H 0.00 0.00 0.00; O -0.48 -0.87 0.10; O 1.14 1.31 -0.47; Zn 1.19 -1.85 0.81; In -2.03 -0.48 -1.42; Zn 1.85 1.28 1.29; O 0.32 1.13 2.41; O -2.26 1.47 -0.44; Zn 0.42 1.82 -2.20; O 2.76 -0.73 0.58; O -0.56 0.31 -2.90; In -1.42 2.00 1.67; In -1.71 -1.61 2.12; In 2.80 0.38 -1.47; O 0.36 -1.95 2.59; O 2.08 -1.41 -2.10; O -2.46 0.26 2.40", "formation_energy_eV": {"r²SCAN": -0.02, "HSE06": -0.4, "DD-PBE0": -0.83, "HISS": -0.77, "HSE06, relaxed": -0.44}, "notes": ["The film doesn't go back once this form is undone, but in r²SCAN stays 0.14 eV over where it began, which could hide a gain of its own."]}, {"hydrogen_is": "a hydroxyl", "hydrogen": [{"nearest_O_Å": 0.99, "next_O_Å": 1.75, "between_those_O_Å": 2.7, "nearest_O's_metals": "In at 2.18 Å (5 O), In at 2.30 Å (4 O), In at 2.36 Å (6 O)", "Bader_charge_e": 0.62}], "trapped_electrons": {"of_the_highest_filled_level": "In with 4 O has 19% (and gains 0.53 e), In with 5 O has 17% (and gains 0.52 e)", "closest_of_those_metals": "In–In at 2.89 Å, against 3.84 in the perfect film"}, "H's_wavenumbers_cm⁻¹": [3252, 1081, 947], "film's_change": {"furthest_move": "O by 3.17 Å", "move_over_0.5_Å": "7 O and 3 In", "bonds_broken": "10 In–O and 1 Zn–O", "bonds_made": "7 In–O and 2 Zn–O"}, "atoms_within_3.5_Å_xyz": "H 0.00 0.00 0.00; O -0.35 0.16 -0.91; O 1.01 -0.63 1.29; O -1.60 0.77 1.56; In 0.54 -1.49 -2.02; In -2.56 -0.25 -0.17; Si 2.10 0.52 1.49; In 0.83 1.85 -1.94; O -1.81 -2.24 -0.08; O 2.70 1.06 0.02; Zn -0.48 -0.76 2.85; O 0.25 3.03 -0.20; O 1.38 1.83 2.14; Zn -0.91 2.60 1.52; Zn 1.31 -2.62 1.20; O 0.96 -3.01 -0.72; O 0.76 0.20 -3.29", "formation_energy_eV": {"r²SCAN": 0.16, "HSE06": -0.06, "DD-PBE0": -0.46, "HISS": -0.31, "HSE06, relaxed": -0.08}, "notes": ["The film doesn't go back once this form is undone, but in r²SCAN stays 1.03 eV over where it began, which could hide a gain of its own."]}], "that_level_with_the_lower_of_H⁻_and_a_hydroxyl_beside_two_trapped_electrons_eV": {"r²SCAN": 0.62, "HSE06": 0.38, "DD-PBE0": -0.04, "HISS": 0.06, "HSE06, relaxed": 0.29}, "methods_agree_on_that_one's_sign": false, "note_on_it": "In r²SCAN it rests on a shallow trap, whose electrons the band may take in a larger cell.", "notes": ["The defect was undone at 61 minima of charge +1, and the film gained under 0.05 eV at each."], "run_times": ["rough r²SCAN relaxations of a search, in our DFT code, 149 runs (145 to 146 atoms): 64 to 2,117 s each on 4 vCPUs (AMD EPYC, AMD EPYC 9755, Intel Xeon).", "r²SCAN single points at the search's sites, with the search for lower states, in our DFT code, 5 runs (146 atoms): 13 to 95 s each on one H100.", "r²SCAN relaxation and single point, in our DFT code, 18 runs (145 to 146 atoms): 121 to 392 s each on 8 vCPUs (AMD EPYC, AMD EPYC 9755, Intel Xeon).", "single points in HSE06, DD-PBE0, HISS, with the search for lower states, in our DFT code, 26 runs (145 to 146 atoms): 34 to 72 s each on one H100.", "HSE06 relaxation and single point, in our DFT code, 15 runs (145 to 146 atoms): 19 to 32 s each on one H100.", "single points in r²SCAN, HSE06, DD-PBE0, HISS, with the search for lower states, in our DFT code (145 atoms): 94 s on one H100.", "single points in HSE06, with the search for lower states, in our DFT code (145 atoms): 35 s on one H100.", "the whole cell's rough r²SCAN force constants, by finite differences, in our DFT code, 19 runs (146 atoms): 91 to 118 s each on one H100.", "r²SCAN saddle search and single point, in our DFT code, 11 runs (146 atoms): 164 to 511 s each on 8 vCPUs (AMD EPYC, AMD EPYC 9755, Intel Xeon).", "HSE06 saddle search and single point, in our DFT code, 11 runs (146 atoms): 24 to 51 s each on one H100.", "the molecule H₂ in each method, in our DFT code (2 atoms): 59 s on one H200.", "r²SCAN force constants by finite differences, in our DFT code, 14 runs (146 atoms): 173 to 626 s each on 8 vCPUs (AMD EPYC, AMD EPYC 9755, Intel Xeon)."]}